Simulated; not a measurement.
{"formula": "Na2GeS3", "space_group": "P2_1/c", "property": "elastic stiffness", "method": {"name": "r²SCAN, from the stresses under strains of about 1% with the atoms relaxed, at 0 K", "program": "dft", "known_error": "In our tests of r²SCAN on semiconductors and insulators without moments, the bulk modulus was typically 6% from the measured one (167 crystals), and the shear modulus 4%, mostly too high (57)."}, "notes": ["The constants are the independent ones, in Voigt's notation, with x along a and y in the plane of a and b.", "The first three moduli are a polycrystal's, as Hill's means of Reuss's and Voigt's bounds, and they give the sound speeds and the Debye temperature. The hydrostatic bulk modulus is a single crystal's, in the limit of zero pressure. The minimum conductivity is Cahill's estimate of what vibrations alone would carry in the same solid fully disordered, at high temperature, and isn't the crystal's.", "An elastically stable crystal can still have unstable vibrations.", "The remaining notes are on the crystal's structure and ground state.", "The gap in r²SCAN is typically 20 to 30% too narrow, by our tests."], "caution": "The crystal's structure or ground state is in some doubt; see the notes after the results.", "values": {"bulk_modulus_GPa": 21.2, "shear_modulus_GPa": 12.7, "young_modulus_GPa": 31.8, "poisson_ratio": 0.25, "elastically_stable": true, "elastic_constants_GPa": {"C11": 34.9, "C12": 8.7, "C13": 13.5, "C22": 41.9, "C23": 13.2, "C33": 46.7, "C44": 14.1, "C55": 13.1, "C66": 9.5, "C15": 2.0, "C25": -2.4, "C35": -5.9, "C46": -1.8}, "density_g_per_cm3": 2.53, "hydrostatic_bulk_modulus_GPa": 20.9, "bulk_modulus_bounds_GPa": [20.9, 21.6], "shear_modulus_bounds_GPa": [12.2, 13.2], "universal_anisotropy_index": 0.44, "bulk_over_shear_modulus": 1.67, "young_moduli_along_x_y_z_GPa": [29.2, 37.3, 36.3], "linear_compressibilities_along_x_y_z_per_TPa": [19.7, 16.4, 11.8], "longitudinal_sound_speed_km_per_s": 3.88, "transverse_sound_speed_km_per_s": 2.24, "mean_sound_speed_km_per_s": 2.49, "debye_temperature_K": 259, "minimum_lattice_thermal_conductivity_W_per_m_K": 0.57}, "measured": ["Measured: density 2.51 g/cm³ (monoclinic)."], "structure": {"cell": {"a": 6.878, "b": 15.345, "c": 5.821, "beta": 113.61}, "sites": [["Na", "4e", 0.0499, 0.1671, 0.0155], ["Na", "4e", 0.2804, 0.5312, 0.1645], ["Ge", "4e", 0.4503, 0.1708, 0.6468], ["S", "4e", 0.115, 0.1435, 0.5485], ["S", "4e", 0.326, 0.5671, 0.6717], ["S", "4e", 0.4805, 0.6925, 0.1996]], "relaxed_in": "r²SCAN", "starting_structure": "a calculated one from the Materials Project"}, "ground_state": {"method": "r²SCAN", "program": "dft", "energy_above_hull_meV_per_atom": 0, "magnetic_order": "none"}, "notes_on_the_results": {"notes": ["The remaining notes are on the crystal's structure and ground state.", "Learned potentials relaxed some other structures of this formula and put them higher, and DFT didn't calculate them, so one may still be lower."]}, "run_times": {"this_property": ["r²SCAN relaxation in a fixed cell for the elastic constants, 8 runs (24 atoms, 40 k-points): from 36 s (3 steps) to 5.7 min (6 steps) on 4 vCPUs, summing to 15 min.", "r²SCAN relaxation in a fixed cell for the elastic constants (24 atoms, 40 k-points, 6 steps): 4 s on one H100 GPU.", "Together these used 58 vCPU-minutes and 4 s of an H100."]}}